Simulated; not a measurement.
{"formula": "Cs2Te2", "space_group": "Pbam", "property": "point defect", "of": {"defect": "As on Te's site"}, "method": {"name": "DD-RSH-CAM supercell at one k-point, with the atoms held where r²SCAN+rVV10 left them after a search in PBEsol, and corrected for its size", "program": "VASP 6.6.1, with our DFT code for the band gap and the permittivities, and pydefect 0.10.1 for the correction", "known_error": "Four deep acceptors' levels were 0.4 to 1.2 eV deeper than measured."}, "notes": ["Charges from +1 to −1 were calculated, in a supercell of 48 atoms whose images lie 12.1 Å apart. There, at one mean-value k-point, away from Γ, VASP relaxed eleven defect structures with PBEsol, and then, with r²SCAN+rVV10, the best at each charge that the defect held. A relaxation stops, often at its first step in the second functional, once it is predicted to gain under 4 meV more in the first or 8 meV in the second, and that gain is counted. One that runs out of steps may have up to 50 meV left. The size correction (after Kumagai and Oba) uses a static permittivity of 6.8 to 9.4 by axis.", "Each charge's spin was chosen at a k-point that splits degenerate levels, and in PBEsol unless another came close there, so a higher one may be the true one. Only the nearest neighbours are listed, so longer bonds may be left out.", "The remaining notes are on the crystal's structure and ground state.", "The gap in r²SCAN+rVV10 is typically 20 to 30% too narrow, by our tests."], "caution": "Some of these results are doubtful; see the notes after them.", "structure": {"cell": {"a": 6.075, "b": 11.538, "c": 4.993}, "sites": [["Cs", "4g", 0.1645, 0.1379, 0], ["Te", "4h", 0.1374, 0.4024, 0.5]], "relaxed_in": "r²SCAN+rVV10", "starting_structure": "a calculated one from the Materials Project"}, "values": {"host_band_gap_eV": 2.42, "stable_charges": [1, 0, -1], "transition_levels": [{"charges": "+1/0", "above_valence_band_eV": 0.4, "below_conduction_band_eV": 2.01}, {"charges": "0/-1", "above_valence_band_eV": 1.26, "below_conduction_band_eV": 1.16}]}, "ground_state": {"method": "r²SCAN+rVV10", "program": "our DFT code", "energy_above_hull_meV_per_atom": 0, "magnetic_order": "none"}, "notes_on_the_results": {"notes": ["VASP then ran DD-RSH-CAM on three of the defect's structures and on the perfect cell, with the atoms held. Those are the states that were stable in r²SCAN or might become so, and the hybrid hasn't tested any other charge. The valence-band top is the perfect cell's highest level, moved by r²SCAN's step from its k-point to the true top, and the gap of 2.4 eV is DD-RSH-CAM's by our DFT code. These values leave out spin–orbit coupling, which narrows the ground state's gap by 0.06 eV. DD-RSH-CAM's share of exact exchange falls from 100% at short range to 20% at long range, which is the inverse of the crystal's electronic permittivity, and is half way between at 0.4 Å.", "As the Fermi level rises through the gap, the defect's charge goes from +1 to 0, then −1. (+1/0) lies 0.40 eV above the valence-band top and 2.01 eV below the conduction-band bottom. (0/−1) lies 1.26 eV above the valence-band top and 1.16 eV below the conduction-band bottom.", "Counting from the valence-band top, the study from r²SCAN+rVV10's energies, in HSE06's gap of 1.8 eV, has (+1/0) at 0.11 eV; (0/−1) at 0.93 eV. That puts (+1/0) 1.72 eV and (0/−1) 0.90 eV below HSE06's conduction-band bottom.", "At a charge of −1, it has 2 Te at 2.65 to 2.74 Å, where Te had 1 Te at 2.80 Å, and lies 0.8 Å off the site, and one Te atom has moved 1.1 Å towards the defect's site. At a charge of 0, with one unpaired electron and 59% of the atoms' spin on one As, it has 2 Te at 2.57 to 2.66 Å, where Te had 1 Te at 2.80 Å, and lies 1.0 Å off the site, and one Te atom has moved 1.0 Å towards the defect's site. At a charge of +1, with two unpaired electrons and 88% of the atoms' spin on one As and one Te, it has 1 Te at 2.50 Å, where Te had 1 Te at 2.80 Å.", "At a charge of +1, DD-RSH-CAM leaves a force of 0.7 eV/Å, net of any in the perfect cell, on an atom, so that state might gain up to some tenths of an eV by relaxing.", "In r²SCAN another spin lay about as low at a charge of +1. The hybrid wasn't run with that spin, so such a charge may be more stable than it seems here.", "The remaining notes are on the crystal's structure and ground state.", "Only estimates put some other structures of this formula higher, so one may still be lower. They rest on stored DFT results in our DFT code's r²SCAN and VASP's r²SCAN, shifted by a fit to the scale of our DFT code's r²SCAN+rVV10. Only the shift depends on structures that a learned potential relaxed."]}, "run_times": {"this_property": ["Our DFT code, r²SCAN DFPT permittivity and Born charges with their ground state (8 atoms, 64 k-points, further k-points of its own for the field's response): 33 s on 16 vCPUs (AMD EPYC).", "Our DFT code, RPA@r²SCAN dielectric matrix at one q-point with its ground state (8 atoms, 2 k-points, 1,460 empty bands, 150 eV screening cutoff): 77 s on 16 vCPUs (Intel Xeon).", "Our DFT code, DD-RSH-CAM single point (8 atoms, 64 k-points): 45 s on 32 vCPUs (AMD EPYC).", "Our DFT code, DD-RSH-CAM's screened stand-in single point with band energies (8 atoms, 64 k-points, bands at 3 k-points): 64 s on 32 vCPUs (AMD EPYC).", "Our DFT code, r²SCAN single point, 2 runs (8 atoms): 5 s (24 k-points) and 7 s (120 k-points) on 4 vCPUs (AMD EPYC 9R45).", "Our DFT code, r²SCAN single point with band energies, 4 runs (8 atoms): from 5 s (24 k-points, bands at 17 k-points) to 22 s (24 k-points, bands at 71 k-points) on 4 vCPUs, summing to 65 s.", "Our DFT code, HSE06 single point with band energies (8 atoms, 64 k-points, bands at 3 k-points): 1.8 min on 32 vCPUs (AMD EPYC).", "Our DFT code, r²SCAN DFPT Γ-point phonons, permittivity and Born charges with their ground state (8 atoms, 64 k-points, further k-points of its own for the field's response): 3.8 min on 4 vCPUs (Intel Xeon 6975P-C).", "pydefect, finite-size charge corrections, 13 runs: 1 to 3 s each on 4 vCPUs, summing to 26 s.", "Its runs, timed or not, include those on the perfect crystal, and the semilocal search for the defect's structures."]}}